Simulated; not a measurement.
{"formula": "LaSc3S6", "space_group": "P2_1/m", "property": "lattice thermal conductivity", "of": {"temperature_K": 600}, "method": {"name": "the phonons' Boltzmann equation with three-phonon, four-phonon and isotope scattering, and wave-like tunnelling between branches, on forces from r²SCAN", "program": "The DFT code, phono3py 4.13 and FourPhonon 1.3, with our own scripts for the force constants", "known_error": "In our test of r²SCAN near 300 K on 44 crystals that are bonded in three dimensions, it lay typically 13% above single crystals' measured values and 50% above polycrystals', and one in ten was off by a factor of 2."}, "notes": ["The crystal is taken as perfectly ordered, and any mixing of its elements on one kind of site, as in a solid solution, would usually lower the conductivity, and greatly if their masses differ widely.", "The conductivity is a mean over directions, for the perfect lattice as it is at 0 K, whether or not that survives to this temperature.", "The force constants were fitted to the forces in 70 randomly displaced supercells, with Born charges found by perturbation theory with r²SCAN.", "The strongest bonds set the cubic forces' share, which says little of a loosely held atom.", "The carriers' medians are weighted by the heat that each mode carries, and that of the free path needn't be the product of the other two. These medians follow whichever modes still carry the heat, so more scattering can raise them.", "The carriers' speed along a direction is only its part that way, and the figures that name no direction are of the mean.", "Branches are counted from the lowest at each wavevector.", "The phonons' mesh has 325 wavevectors, and a listed mode's share of the heat is that of all its equivalent wavevectors together. The modes nearest Γ also stand for the longer waves that the mesh misses, so their shares, and those of the lowest frequencies, depend on the mesh.", "Tunnelling between branches is in the conductivity, and is left out of the shares of the heat and of the medians.", "An element's sites are numbered in the order in which the structure lists them.", "Wavevectors q are in the reciprocal axes of the conventional cell."], "values": {"conductivity_W_per_m_K": 1.7, "conductivity_by_axis_W_per_m_K": {"a": 1.1, "b": 2.3, "c": 1.6}, "principal_conductivities_W_per_m_K": [1.1, 1.6, 2.3], "isotopically_pure_conductivity_W_per_m_K": 1.7, "conductivity_in_100_nm_grains_W_per_m_K": 1.4, "conductivity_by_axis_within_one_100_nm_grain_W_per_m_K": {"a": 1.0, "b": 2.0, "c": 1.4}, "frequency_below_which_heat_is_carried_in_100_nm_grains_cm-1": {"50%": 71, "90%": 185}, "percent_of_heat_by_the_lowest_three_branches_in_100_nm_grains": 53, "lattice_thermal_diffusivity_mm2_per_s": 0.87, "isochoric_heat_capacity_MJ_per_m3_K": 1.91, "heat_carriers": {"median_free_path_nm": 9.7, "median_speed_km_per_s": 2.8, "median_lifetime_ps": 3.5, "percent_of_heat_capacity_that_carries_half_the_heat": 0.84}, "heat_carriers_along_the_best_direction": {"median_speed_km_per_s": 1.9, "median_lifetime_ps": 2.3, "percent_of_heat_capacity_that_carries_half_the_heat": 1.4}, "heat_carriers_along_the_worst_direction": {"median_speed_km_per_s": 1.8, "median_lifetime_ps": 4.5, "percent_of_heat_capacity_that_carries_half_the_heat": 0.33}, "frequency_below_which_heat_is_carried_cm-1": {"50%": 59, "90%": 167}, "percent_of_heat_by_frequency_cm-1": {"0 to 25": 9, "25 to 50": 31, "50 to 75": 19, "75 to 100": 12, "100 to 125": 9, "125 to 150": 7, "150 to 175": 4, "175 to 200": 2, "200 to 225": 1, "225 to 250": 1, "over 250": 5}, "percent_of_heat_by_branch": {"1": 15, "2": 25, "3": 21, "4": 4, "5": 5, "6": 3, "7 to 60": 29}, "modes_that_carry_the_most_heat": [{"branch": 3, "at": "q = (0, 1/13, 0)", "equivalent_wavevectors": 2, "frequency_cm-1": 42, "speed_km_per_s": 6.1, "lifetime_ps": 12, "percent_of_heat": 4.2}, {"branch": 3, "at": "q = (0, 0, 1/5)", "equivalent_wavevectors": 2, "frequency_cm-1": 41, "speed_km_per_s": 6.1, "lifetime_ps": 11, "percent_of_heat": 3.4}, {"branch": 3, "at": "q = (0, 1/13, 1/5)", "equivalent_wavevectors": 4, "frequency_cm-1": 58, "speed_km_per_s": 5.8, "lifetime_ps": 6.4, "percent_of_heat": 3.3}, {"branch": 2, "at": "q = (0, 1/13, 0)", "equivalent_wavevectors": 2, "frequency_cm-1": 24, "speed_km_per_s": 3.6, "lifetime_ps": 21, "percent_of_heat": 2.5}, {"branch": 2, "at": "q = (0, 0, 1/5)", "equivalent_wavevectors": 2, "frequency_cm-1": 23, "speed_km_per_s": 3.5, "lifetime_ps": 20, "percent_of_heat": 2.1}, {"branch": 2, "at": "q = (1/5, 0, −1/5)", "equivalent_wavevectors": 2, "frequency_cm-1": 26, "speed_km_per_s": 3.4, "lifetime_ps": 20, "percent_of_heat": 2.0}, {"branch": 2, "at": "q = (1/5, 1/13, 0)", "equivalent_wavevectors": 4, "frequency_cm-1": 33, "speed_km_per_s": 3.3, "lifetime_ps": 11, "percent_of_heat": 1.9}, {"branch": 1, "at": "q = (0, 0, 1/5)", "equivalent_wavevectors": 2, "frequency_cm-1": 21, "speed_km_per_s": 3.5, "lifetime_ps": 18, "percent_of_heat": 1.9}], "heat_capacity_weighted_anharmonic_linewidth_percent_of_frequency": 3.6, "cubic_forces_at_classical_thermal_displacements_percent_of_harmonic": 23, "four_phonon_percent_of_heat_carrying_phonons_scattering": 9, "tunnelling_percent_of_conductivity": 24}, "structure": {"cell": {"a": 10.72, "b": 3.838, "c": 10.926, "beta": 109.42}, "sites": [["La", "2e", 0.0553, 0.25, 0.2008], ["Sc", "2e", 0.1612, 0.25, 0.5912], ["Sc", "2e", 0.4513, 0.25, 0.3364], ["Sc", "2e", 0.6766, 0.25, 0.9986], ["S", "2e", 0.1286, 0.25, 0.9649], ["S", "2e", 0.3892, 0.25, 0.5536], ["S", "2e", 0.477, 0.25, 0.1117], ["S", "2e", 0.7189, 0.25, 0.7654], ["S", "2e", 0.7952, 0.25, 0.252], ["S", "2e", 0.9189, 0.25, 0.5847]], "relaxed_in": "r²SCAN", "starting_structure": "a calculated one from the Alexandria database"}, "ground_state": {"method": "r²SCAN", "program": "dft", "energy_above_hull_meV_per_atom": 32, "magnetic_order": "none"}, "notes_on_the_results": {"notes": ["The direction of the lowest principal value lies 7° from the normal to b and c.", "The conductivity would be 8% higher without four-phonon scattering, and 1% lower in the relaxation-time approximation.", "Our own correction for the longest sound waves, which phono3py's mesh samples poorly, gives 11% of the conductivity.", "The grains' walls are taken to scatter every phonon. The conductivity in grains includes 0.40 W/(m K) of tunnelling, which was calculated again with the walls' scattering added to the modes' widths. The values by axis within one grain include tunnelling.", "Tunnelling isn't calculated again for the mean values without four-phonon scattering and with one isotope of each element, but is held at 0.40 W/(m K).", "By the fitted force constants, the lowest optical mode at Γ is 76 cm⁻¹, moving the atoms mostly along b, with 46% of its kinetic energy on Sc (25% on Sc3 and 12% on Sc1), 39% on S (19% on S3) and 14% on La; and the lowest mode of the waves that double the cell, at q = (1/2, 0, 0), is 38 cm⁻¹, moving the atoms mostly along c, with 46% of its kinetic energy on La, 32% on S (10% on S1) and 22% on Sc (12% on Sc1). Under 40 cm⁻¹ the fit can be off by tens of cm⁻¹, and can hide a weak instability. A mode can be low because its atoms are heavy, so these shares needn't show which atom is held most loosely.", "A separate calculation of its harmonic spectrum, by frozen waves, found no imaginary mode at its own wavevectors.", "The remaining notes are on the crystal's structure and ground state.", "At its size, the gap in r²SCAN is typically 20 to 40% too narrow, by our tests, and can be under half the real one."]}, "run_times": {"this_property": ["Drawing of randomly displaced supercells: 1 s on 4 vCPUs (AMD EPYC).", "r²SCAN single point, 74 runs: from 10 s (60 atoms, 2×2×2 k-mesh) to 2.9 min (100 atoms, 18 k-points) on 16 vCPUs, summing to 50 min.", "r²SCAN DFPT permittivity and Born charges with their ground state (20 atoms, 56 k-points, further k-points of its own for the field's response): 1.9 min on 16 vCPUs (Intel Xeon).", "phono3py and FourPhonon, phonon Boltzmann transport with three-phonon scattering and randomly sampled four-phonon processes, after a fit of force constants to given forces (20 atoms, 325 three-phonon q-points): 6.4 min on 16 vCPUs (Intel Xeon).", "Together these used 16 vCPU-hours."]}}